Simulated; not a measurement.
{"formula": "SrGa2O4", "space_group": "P2_1/c", "property": "point defect", "of": {"defect": "interstitial O"}, "method": {"name": "HSE06 supercell at one k-point, with the atoms relaxed from where r²SCAN left them after a search in PBEsol, and corrected for its size, with r²SCAN's changes of energy in a larger supercell of 224 atoms", "program": "VASP 6.6.1, with our DFT code for the band gap and the permittivities, and pydefect 0.10.1 for the correction", "known_error": "This sort of defect wasn't checked systematically, but donors' levels deeper than 0.1 eV were 0.3 eV from measured ones on average, and anion vacancies' 0.5 eV; those tests had no larger supercell and no relaxation in the hybrid."}, "notes": ["Charges from +2 to −2 were calculated, in a supercell of 112 atoms whose images lie 12.0 Å apart. There, at one mean-value k-point, away from Γ, VASP relaxed 103 defect structures with PBEsol, and then, with r²SCAN, the best at each charge that the defect held. A relaxation stops, often at its first step in the second functional, once it is predicted to gain under 4 meV more in the first or 8 meV in the second, and that gain is counted. One that runs out of steps may have up to 50 meV left. The size correction (after Kumagai and Oba) uses a static permittivity of 8.9 to 13.2 by axis.", "Each charge's spin was chosen at a k-point that splits degenerate levels, and in PBEsol unless another came close there, so a higher one may be the true one. Only its likeliest places were calculated, so a lower one may have been missed. Only the nearest neighbours are listed, so longer bonds may be left out.", "The remaining notes are on the crystal's structure and ground state.", "The gap in r²SCAN is typically 20 to 30% too narrow, by our tests."], "caution": "Some of these results are doubtful; see the notes after them.", "structure": {"cell": {"a": 8.119, "b": 10.752, "c": 12.002, "beta": 131.05}, "sites": [["Sr", "4e", 0.2035, 0.1532, 0.1994], ["Sr", "4e", 0.2208, 0.6089, 0.2256], ["Ga", "4e", 0.1683, 0.1144, 0.905], ["Ga", "4e", 0.2585, 0.6142, 0.9296], ["Ga", "4e", 0.3486, 0.1371, 0.5677], ["Ga", "4e", 0.4025, 0.6348, 0.593], ["O", "4e", 0.0829, 0.5353, 0.7498], ["O", "4e", 0.1056, 0.2413, 0.4542], ["O", "4e", 0.1852, 0.7164, 0.4163], ["O", "4e", 0.2449, 0.5197, 0.0524], ["O", "4e", 0.3165, 0.0266, 0.0794], ["O", "4e", 0.3144, 0.1165, 0.8355], ["O", "4e", 0.4524, 0.135, 0.472], ["O", "4e", 0.4637, 0.7176, 0.7516]], "relaxed_in": "r²SCAN", "starting_structure": "a calculated one from the Materials Project"}, "values": {"host_band_gap_eV": 4.57, "stable_charges": null, "transition_levels": [{"charges": "+2/+1", "above_valence_band_eV": null, "below_conduction_band_eV": null}, {"charges": "+1/0", "above_valence_band_eV": 1.04, "below_conduction_band_eV": 3.53}, {"charges": "0/-2", "above_valence_band_eV": 2.64, "below_conduction_band_eV": 1.93}]}, "ground_state": {"method": "r²SCAN", "program": "our DFT code", "energy_above_hull_meV_per_atom": 0, "magnetic_order": "none"}, "notes_on_the_results": {"notes": ["VASP then relaxed the perfect cell and five of the defect's structures in HSE06, on the same lattice. The perfect cell's atoms moved by up to 0.02 Å, which gained 0.08 eV, and the defect's structures were given the same moves beforehand. The valence-band top is the perfect cell's highest level, moved by r²SCAN's step from its k-point to the true top. The gap of 4.57 eV is HSE06's by our DFT code on r²SCAN's structure, plus the 0.04 eV by which relaxing widened it at the cell's k-point.", "The study in r²SCAN has these doubts. At a charge of +2, but for the move of the valence-band top to HSE06's, holes are bound hardly more deeply than in the perfect crystal, if at all, and may lie on the host. So that charge isn't counted. Whether a charge more positive than +1 is stable isn't known, since that turns on an energy that this method can't give. The hybrid started only from its structures, so a level beside a charge of +2 isn't settled here either.", "With r²SCAN, VASP also relaxed the states that are stable or nearly so in a larger supercell, of 224 atoms whose images lie 16.1 Å apart, and corrected them likewise. That changed their energies by +0.08 eV at +2, +0.02 eV at +1, −0.01 eV at 0, −0.06 eV at −1 and −0.05 eV at −2. HSE06 wasn't run in that cell, and its energies at those charges are given the same changes.", "As the Fermi level rises through the gap, the defect's charge seems to go from +2 to +1, then 0, then −2. (+2/+1) isn't settled, and came out 0.18 eV above the valence-band top and 4.39 eV below the conduction-band bottom. (+1/0) lies 1.04 eV above the valence-band top and 3.53 eV below the conduction-band bottom. (0/−2) lies 2.64 eV above the valence-band top and 1.93 eV below the conduction-band bottom. It takes more than one electron at once (negative U), and there the charge −1 lies 0.16 eV higher.", "Counting from the valence-band top, the study from r²SCAN's energies, in HSE06's gap of 4.53 eV on r²SCAN's structure, has (+2/+1) at 0.14 eV; (+1/0) at 1.00 eV; (0/−2) at 2.42 eV. Not all of that study's levels are settled.", "At a charge of −2, it has 3 Ga at 1.92 to 2.13 Å and 1 Sr at 2.41 Å, and one O atom has moved 1.0 Å away from it. At a charge of 0, it has 1 O at 1.44 Å, and one O atom has moved 0.8 Å away from it. At a charge of +1, with one unpaired electron and 93% of the atoms' spin on two O, it has 1 O at 1.31 Å. At a charge of +2, it has 1 O at 1.45 Å, and one O atom has moved 0.9 Å towards it.", "The defect's own relaxation in HSE06 gained 0.14 eV at +2, 0.09 eV at +1, 0.06 eV at 0, 0.15 eV at −1 and 0.04 eV at −2.", "The following capture's numbers are only for information, and aren't settled, since one of its two states isn't counted as stable. At a charge of −2 the defect can capture a hole from the valence-band top, which frees 2.48 eV. The atoms then rearrange, by 17.9 amu^½ Å in mass-weighted distance, and give 1.63 eV to phonons, so the emission peaks at 0.85 eV. Of that relaxation, 0.39 eV is the correction for the cell's size, mostly for the ions' polarisation beyond it. The motion and its forces are only those within the cell. An atom moves by 1.5 Å or more, so that distance is too long if a like site lies nearer. By the forces that set off that motion, the phonons' mean energy is 37 meV, and so the Huang–Rhys factor is 44. That makes the band 0.57 eV wide at half its height in the cold, and 0.74 eV at 300 K. The two states' parabolas cross 0.11 eV up, which is the classical barrier to capture without light. Any error in HSE06's gap passes into these energies. This capture is at the level (−1/−2), 2.48 eV above the valence-band top and 2.09 eV below the conduction-band bottom. That isn't among the levels above, since the state at a charge of −1 misses being stable by 0.16 eV where it comes nearest. In that state, with one unpaired electron and 91% of the atoms' spin on two O, it has 2 Ga at 1.88 to 1.97 Å, 1 O at 2.15 Å and 1 Sr at 2.49 Å, and one O atom has moved 0.8 Å away from it.", "That near the valence-band top, and at so high a charge, (+2/+1) may not lie in the gap at all, given the error of the correction for the cell's size.", "In the study in r²SCAN, the last hole at a charge of +1 is bound hardly more deeply, if at all, than one that traps itself in the perfect crystal, which gains 1.16 eV with its self-interaction avoided. So it may belong or pass to the host, and that charge may not be stable. HSE06 often makes so wide a gap too narrow, by a few tenths of an eV or, in the widest, by over 2 eV, so levels may lie further from one edge or both than is given, and one just inside the true gap may be missed."]}, "run_times": {"this_property": ["Our DFT code, r²SCAN single point (56 atoms, 16 k-points): 11 s on 16 vCPUs (AMD EPYC).", "Our DFT code, HSE06 single point with band energies (56 atoms, 8 k-points, bands at 5 k-points): 5.8 min on 32 vCPUs (AMD EPYC).", "Our DFT code, r²SCAN single point with band energies (56 atoms, 36 k-points, bands at 4 k-points): 20 s on 16 vCPUs (AMD EPYC).", "Our DFT code, r²SCAN DFPT Γ-point phonons, permittivity and Born charges with their ground state (56 atoms, 16 k-points, further k-points of its own for the field's response): 9.4 min on 16 vCPUs (AMD EPYC).", "pydefect, finite-size charge corrections, 85 runs: 2 to 4 s each on 4 vCPUs, summing to 3.4 min.", "Its runs, timed or not, include those on the perfect crystal, and the semilocal search for the defect's structures."]}}